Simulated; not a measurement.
{"formula": "BaMnSe3", "space_group": "C2/c", "property": "lattice thermal conductivity", "of": {"temperature_K": 300}, "method": {"name": "harmonic phonons by finite displacements in r²SCAN+rVV10", "program": "Our DFT code for the forces and phonopy 4.13 for the interpolation, with our own scripts for the force constants and sums", "known_error": "In our tests of r²SCAN, 11 of 136 crystals with a measured structure had an imaginary mode, and in 7 crystals whose lowest mode was at 20i to 73i cm⁻¹, VASP's lay within 9 cm⁻¹ of it."}, "notes": ["r²SCAN can invent an imaginary mode in a magnetic metal: in our test it gave a stable ferromagnet (hcp Co) a large one, in two programs.", "The k-points can move a metal's low modes far: in our tests a denser mesh raised one by half in one metal, and made a large imaginary one real in another.", "Wavevectors q are in the reciprocal axes of the conventional cell. After ≡ comes the shortest equivalent one.", "The remaining notes are on the crystal's structure and ground state.", "r²SCAN+rVV10 can choose the wrong magnetic order, or give one to a crystal that really has none."], "caution": "Some of these results are doubtful; see the notes after them.", "values": {"conductivity_W_per_m_K": null}, "structure": {"cell": {"a": 6.941, "b": 11.936, "c": 6.115, "beta": 97.02}, "sites": [["Ba", "4e", 0, 0.3297, 0.25], ["Mn", "4a", 0, 0, 0], ["Se", "4e", 0, 0.8345, 0.25], ["Se", "8f", 0.2476, 0.0797, 0.2839]], "relaxed_in": "r²SCAN+rVV10", "starting_structure": "a calculated one from the Alexandria database"}, "ground_state": {"method": "r²SCAN+rVV10", "program": "our DFT code", "energy_above_hull_meV_per_atom": 26, "magnetic_order": "antiferromagnetic"}, "notes_on_the_results": {"notes": ["No conductivity was calculated, since the Boltzmann equation needs every phonon to be real.", "With so small a gap the electrons are smeared by 0.15 eV, as a metal's are, which can put some of them across it.", "There are imaginary modes at 1 of the 6 wavevectors that were calculated. The lowest calculated mode is 15i cm⁻¹ at the zone-boundary point q = (1, 0, 0) ≡ (0, 1, 0). It has 77% of its kinetic energy on Se and 14% on Mn, and moves the atoms mostly along c. Se moves furthest. So the crystal, as calculated, would probably distort at 0 K, unless zero-point motion prevents it. Heat can make such a structure stable, which harmonic phonons can't show.", "The remaining notes are on the crystal's structure and ground state.", "The crystal's relaxation began in space group C2/m with 10 atoms in the primitive cell, and didn't keep that symmetry.", "Calculated moments can open a gap as narrow as this crystal's in one that is really a metal, as r²SCAN's do in TaSe₂, though a real gap may also be wider."]}, "run_times": {"this_property": ["Our DFT code, r²SCAN+rVV10 single point, 99 runs (spin-polarised): from 44 s (20 atoms, 128 k-points) to 5.9 min (40 atoms, 160 k-points) on 16 vCPUs (AMD EPYC), summing to 4.2 h.", "phonopy, phonon spectrum and thermal properties from given force constants (10 atoms): 1 s on 4 vCPUs (AMD EPYC).", "phonopy, phonon density of states from given force constants (10 atoms): 2 s on 4 vCPUs (AMD EPYC).", "Together these used 68 vCPU-hours."]}}